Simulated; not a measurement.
{"property": "capture of carriers at a defect's level", "host": "cubic BN", "formula": "BN", "space_group": "F-43m", "defect": "B on a site of N", "symbol": "B_N", "level": "(+1/0)", "series": ["Capture at the levels of B_N in cubic BN", "Capture at the (+1/0) level of B_N in cubic BN, alone and with a neighbouring defect", "Capture at the (+1/0) level of defects on a site of N in cubic BN", "Capture at the (+1/0) level of B on an anion's site, in several hosts"], "method": "Every value is calculated by DFT, and not measured, in our plane-wave PAW DFT code. Each is under its method's name: the screened hybrid HSE06; DD-r²SCAN, which is r²SCAN with a share of 1/ε∞ = 0.224 of unscreened exact exchange; the middle-range hybrid HISS; or plain r²SCAN, whose gap is too narrow. The cell has 216 sites, on r²SCAN's lattice, with one mean-value k-point and smooth cutoffs centred on 480 eV (HSE06 and HISS) and 510 eV (DD-r²SCAN and r²SCAN). Each charge's start came from a search of many sites, shapes and spins in r²SCAN and HSE06. HSE06 relaxed those starts. To find two states that a downhill path joins, one charge's structure is then given the other charge and relaxed. Each method relaxed both states at those spins, and followed each along the line through the minima, with closed shells kept unpolarised. Lower electronic states were searched for at both minima's structures, and not at the other points. The points take a looser SCF tolerance than the default, which moved a test's energy by under 0.2 meV. Where the carrier leaves its orbital on the defect, the difference of the two curves is extended as a straight line. Levels have Kumagai and Oba's correction (Phys. Rev. B 89, 195205), and count from that method's own band edges. The ions beyond the cell are added, as a second vibration that a point charge displaces, to the relaxation energies, Huang–Rhys factors, light, barriers and cross-sections. Cross-sections follow Alkauskas, Yan and Van de Walle (Phys. Rev. B 90, 075202), on each method's anharmonic curves. All take HSE06's electron–phonon coupling with the bands within 26 meV of the edge, uncorrected for the cell's charge, and a point charge's Sommerfeld factor at HSE06's harmonic mean mass. That analysis is by our own code. There is no spin–orbit coupling, dispersion term, vibrational entropy or narrowing of the gap by vibrations.", "lab_check": {"result": "This kind missed most of the marks that were set before it was compared with measurements. Only its levels passed. The figures are HSE06's, mostly for Si, Ge and GaN, and no gate oxide or silicon nitride was checked.", "levels": "Passed in HSE06 and DD-r²SCAN, and missed in the other two. 55 of 57 were found, and missed by 0.13 eV on average (10% of the gap), and by up to 0.67. DD-r²SCAN's missed by 0.13, HISS's by 0.18 and r²SCAN's by 0.28. Differences within a host missed by 0.14 eV, which is 90% of their mean size, though those over 0.2 eV had the right sign in 93% of pairs. The only three in oxides (Ga₂O₃ and ZnO) were all about 0.4 eV too shallow (34 to 71% of their depth). HSE06's gaps of GaN and AlN are 8% too narrow, and the other hybrids' 5 to 16% too wide. Oxides' gaps may be further off.", "relaxation_energies": "Missed. 20 were too large by 0.17 eV on average (53% of the measured mean), as an offset and not a factor, and the other hybrids' were larger still. In GaN about 0.07 eV of that comes from how the measured ones are defined. Changes within a host were good to 28%, and those over 0.1 eV had the right sign in 96% of pairs. Ten phonon energies were 37% too low, largely as they leave out the ions beyond the cell.", "light": "Missed. All 16 energies were too low, by 0.45 eV on average (17%; DD-r²SCAN's missed by 12% and HISS's by 11%) and by up to 1.3 in ZnO, though changes over 0.2 eV within a host all had the right sign. Ten widths in GaN were within 11% on average, but their order was unreliable.", "cross_sections": "Missed badly. 30 of 44 got a value. The 16 that release under three times their relaxation energy were off by a median factor of 10, and by up to 10⁵. The other 14 were off by a median factor of about 6,000, and by up to 10¹⁰ or more, nearly all too low, as were all 7 at attractive centres.", "barriers": "Missed. The cross-sections' own had a value for only 11, which missed by 0.02 eV on average, or as much as their size. Of the 16 classical barriers on the curves, 8 were under 0.1 eV, and the rest were 0.12 to 2.3 eV. So a high barrier or a small cross-section here doesn't show that the real capture is slow."}, "known_error": "A random sample, of 69 levels of 25 defects, was repeated in HSE06 in a cell about twice as large, at one k-point. In gaps over 2 eV the levels moved by 0.3% of the gap on average, the relaxation energies by 1.5% of their mean and the barriers by 5% of theirs. In narrower gaps those were 1.3%, 7% and 27%, the last mostly in a few cases. Cross-sections typically moved under twofold, but at worst by over 10⁵ (in Ge). By the later, fuller set of those repeats, about one in nine distances between the minima, and one in seven Huang–Rhys factors, moved by 10% or more. Searching 26 crossings in all coordinates changed their barriers by about 20% of their mean, and lowered 5 by over 0.1 eV. In a small cell, VASP's HSE06 repeated 172 sums of the two relaxation energies to 0.3% of their mean in the wider gaps, and to 0.5% in the narrower. In one more it ended in another electronic state, and was 55% higher. A barrier that rests on an extended curve is rough. Searching 47 defects again, with three times the random moves, found a state that was over 0.1 eV lower at 5 of their 154 stable charges (3%), all in oxides.", "definitions": "Q is the mass-weighted distance along the straight line from the higher charge's minimum (x = 0) to the lower's (x = 1). A charge's relaxation energy is its energy at the other's structure above its own minimum. Its phonon energy is from the cell's curvature along Q about that minimum, and its Huang–Rhys factor counts the phonons in its relaxation. A barrier on the curves is the least classical energy at which the two states meet, with the carrier at its band's edge. Tunnelling or a crossing off the line can make a real activation energy far lower, and a repulsive centre's field adds to it. Marcus's is (released − λ)²/4λ, for the mean relaxation energy λ, where the two are within twofold. A capture is inverted if it releases more than the final charge's relaxation energy. Light's energies are vertical ones, between the level and that band's edge. They're given where they lie in the gap and both charges keep the carrier on the defect, and don't show that it glows. A width is at half height, for a Gaussian. It takes one vibration along the line for all those in the cell, and so is narrower than they would give wherever soft and stiff ones both take part. A cross-section is for direct capture by many phonons alone, into one final structure, and is the coefficient over √(3kT/m), with the density-of-states mass. It leaves out capture through excited or hydrogen-like states, other vibrations, Auger capture and light, so a real one can be far larger. The carrier is taken to be in its band, though many oxides trap holes by themselves. A host's atom between the sites, with an empty site beside it, has sometimes just swung aside by about 1 Å, with its bonds whole. A small v is a vacancy.", "notes_with_values_in_HSE06_unless_they_name_another_method": ["Some of these results are doubtful; see the notes after them."], "band_gap_eV": {"HSE06": 5.79, "DD-r²SCAN": 6.68, "HISS": 6.65, "r²SCAN": 5.0}, "level_above_valence_band_eV": {"HSE06": 1.34, "DD-r²SCAN": 1.66, "HISS": 1.71, "r²SCAN": 0.81}, "distance_between_the_minima_u½Å": {"HSE06": 0.99, "DD-r²SCAN": 0.97, "HISS": 1.02, "r²SCAN": 0.83}, "longest_move_of_an_atom_Å": {"HSE06": 0.22, "DD-r²SCAN": 0.21, "HISS": 0.22, "r²SCAN": 0.18}, "part_of_each_relaxation_energy_from_ions_beyond_the_cell_eV": 0.15, "states": [{"charge": 1, "net_spin_μB": 1, "structure_in_HSE06": "One B lies on a 4-fold site of N, with 3 B at 1.60 to 1.73 Å.", "relaxation_is_a_rough_one_from_an_extended_curve_in": "DD-r²SCAN", "relaxation_energy_eV": {"DD-r²SCAN": 1.0, "r²SCAN": 0.64}, "phonon_energy_meV": {"HSE06": 84, "DD-r²SCAN": 86, "HISS": 89, "r²SCAN": 84}, "Huang_Rhys_factor": {"HSE06": 9.0, "DD-r²SCAN": 11.0, "HISS": 11.0, "r²SCAN": 6.8}}, {"charge": 0, "net_spin_μB": 2, "structure_in_HSE06": "One B lies on a 4-fold site of N, with 4 B at 1.59 to 1.73 Å.", "relaxation_energy_eV": {"HSE06": 1.3, "DD-r²SCAN": 1.36, "HISS": 1.52, "r²SCAN": 1.07}, "phonon_energy_meV": {"HSE06": 102, "DD-r²SCAN": 112, "HISS": 117, "r²SCAN": 114}, "Huang_Rhys_factor": {"HSE06": 12.0, "DD-r²SCAN": 12.0, "HISS": 13.0, "r²SCAN": 9.1}}], "electron_capture": {"reaction": "B_N(+1) + e⁻ → B_N(0)", "centre": "attractive", "energy_released_eV": {"HSE06": 4.45, "DD-r²SCAN": 5.02, "HISS": 4.94, "r²SCAN": 4.19}, "barrier_rests_on_an_extended_curve_in": "HSE06, DD-r²SCAN, HISS and r²SCAN", "barrier_on_the_curves_eV": {"DD-r²SCAN": "over 2.5"}, "Marcus's_barrier_eV": {"HSE06": "over 2.5", "DD-r²SCAN": "over 2.5", "HISS": "over 2.5", "r²SCAN": "over 2.5"}, "emitted_light_eV": {"HSE06": 3.15, "DD-r²SCAN": 3.66, "HISS": 3.42, "r²SCAN": 3.11}, "its_width_at_0_K_eV": {"HSE06": 0.88, "DD-r²SCAN": 0.91, "HISS": 0.95, "r²SCAN": 0.85}, "absorbed_light_that_frees_the_carrier_eV": {"HSE06": 5.27, "HISS": 5.96, "r²SCAN": 4.83}, "doubts_on_the_cross_section": "In HSE06 the capture releases over three times its relaxation energy, where one vibration gives far too little, and other routes usually take over. An attractive centre often captures much faster through its hydrogen-like states.", "direct_multiphonon_cross_section_at_300_K_cm²": {"HSE06": 9.1e-24, "DD-r²SCAN": "under 1e-24", "HISS": 1.8e-24, "r²SCAN": 1.6e-23}, "in_HSE06": {"coupling_eV_per_u½Å": 0.1, "coupling_taken_at": "B_N(+1)", "Sommerfeld_factor_at_300_K": 14.0, "coefficient_at_300_K_cm³_per_s": 1.7e-16, "cross_section_cm²": {"150 K": 1e-23, "450 K": 2.2e-23}, "its_activation_energy_near_300_K_eV": 0.03}}, "hole_capture": {"reaction": "B_N(0) + h⁺ → B_N(+1)", "centre": "neutral", "energy_released_eV": {"HSE06": 1.34, "DD-r²SCAN": 1.66, "HISS": 1.71, "r²SCAN": 0.81}, "barrier_rests_on_an_extended_curve_in": "HSE06, DD-r²SCAN, HISS and r²SCAN", "barrier_on_the_curves_eV": {"HSE06": 0.07, "r²SCAN": 0.02}, "Marcus's_barrier_eV": {"HSE06": 0.02, "DD-r²SCAN": 0.05, "HISS": 0.04, "r²SCAN": 0.0}, "emitted_light_eV": {"HSE06": 0.52, "HISS": 0.69, "r²SCAN": 0.17}, "absorbed_light_that_frees_the_carrier_eV": {"HSE06": 2.64, "DD-r²SCAN": 3.02, "HISS": 3.23, "r²SCAN": 1.88}, "direct_multiphonon_cross_section_at_300_K_cm²": {"HSE06": 1.2e-14, "DD-r²SCAN": 7.1e-15, "HISS": 7.1e-15, "r²SCAN": 2e-14}, "its_range_among_the_hybrids_in_decades": 0.2, "in_HSE06": {"coupling_eV_per_u½Å": 0.14, "coupling_taken_at": "B_N(+1)", "Sommerfeld_factor_at_300_K": 1.0, "coefficient_at_300_K_cm³_per_s": 1.4e-07, "cross_section_cm²": {"150 K": 1.7e-14, "450 K": 1.1e-14}, "its_activation_energy_near_300_K_eV": -0.01}}, "agreement_between_methods": {"the_level_lies": {"in the gap's lower half": "HSE06, DD-r²SCAN, HISS and r²SCAN"}, "the_lower_barrier_on_the_curves_is": {"the hole's": "HSE06, DD-r²SCAN, HISS and r²SCAN"}, "the_electron's_capture_is": {"inverted": "HSE06, DD-r²SCAN, HISS and r²SCAN"}, "the_hole's_capture_is": {"inverted": "HSE06, DD-r²SCAN, HISS and r²SCAN"}, "range_of_λ_among_the_hybrids_as_percent_of_its_mean": 18}, "atoms_in_HSE06": {"orbital_that_takes_the_carrier": "By Löwdin's projections at x = 0.5 and one k-point, which can make like atoms differ, it has 35% on B1 (mostly p) and 23% on B5 (mostly p), and 2% on the half of the atoms that is furthest from the defect.", "bonds_and_near_distances_that_change_most_Å_from_+1_to_0": ["B5–B1 2.097 → 1.733", "B4–B5 2.90 → 2.75", "B3–B5 2.86 → 2.71", "B5–N2 1.485 → 1.548", "B3–B1 1.611 → 1.671", "N1–B5 1.483 → 1.541", "B7–N3 1.616 → 1.559", "N1–B6 1.620 → 1.567"], "columns": "atom | place at x = 0, in Å from the defect's middle | move to x = 1, in Å | moments at x = 0 and 1, in μB | Bader charges likewise", "nearest_atoms": ["B1 | 0.00 0.00 0.00 | -0.09 -0.13 -0.15 | 0.30 0.59 | -0.70 -0.29", "B2 | 0.86 0.73 -1.13 | -0.01 0.01 0.04 | 0.05 0.05 | 1.92 1.62", "B3 | -1.14 0.72 0.88 | 0.03 -0.01 -0.01 | 0.07 0.17 | 1.90 1.70", "B4 | 0.86 -1.22 0.88 | -0.03 0.04 0.00 | 0.19 0.23 | 1.85 1.76", "B5 | -1.19 -1.27 -1.18 | 0.08 0.09 0.10 | 0.01 0.23 | 2.18 1.76", "N1 | -1.92 -0.20 -1.91 | -0.03 0.00 -0.02 | 0.00 0.06 | -2.22 -2.22", "N2 | -0.12 -1.99 -1.91 | 0.00 -0.02 -0.02 | 0.00 0.06 | -2.22 -2.21", "N3 | -1.92 -2.00 -0.11 | -0.03 -0.03 0.00 | 0.00 0.03 | -2.23 -2.24", "B6 | -2.86 -1.12 -2.85 | 0.01 0.01 0.01 | 0.00 0.01 | 2.23 2.24", "B7 | -2.86 -2.94 -1.03 | 0.01 0.01 0.01 | 0.00 0.01 | 2.23 2.24"]}, "curves_in_HSE06": {"columns": "x | Q in u½Å | the cell's energy in eV above its own minimum, of B_N(+1) | of B_N(0). Brackets mark a point that the curve leaves out, as one charge's electrons are changing their state there or before it, and a dash one that wasn't obtained.", "points": ["-1.76 | -1.73 | 2.601 | (6.490)", "-1.30 | -1.28 | 1.403 | 4.961", "-0.85 | -0.84 | 0.603 | 3.469", "-0.41 | -0.41 | 0.142 | 2.157", "0.00 | 0.00 | 0.000 | 1.145", "0.25 | 0.25 | 0.051 | 0.668", "0.50 | 0.49 | 0.201 | 0.307", "0.75 | 0.74 | 0.427 | 0.079", "1.00 | 0.99 | (0.676) | 0.000", "1.34 | 1.32 | (1.068) | 0.123", "1.78 | 1.75 | (1.587) | 0.693", "2.02 | 1.99 | – | 1.520", "2.23 | 2.20 | – | 2.652"]}, "host_crystal": {"primitive_cell_Å": ["1.8049 -1.8049 0.0000", "-1.8049 0.0000 -1.8049", "1.8049 1.8049 0.0000"], "supercell_matrix": [[-3, 0, 3], [-3, 0, -3], [-3, -6, -3]], "nearest_image_Å": 10.8, "means_over_directions_in_r²SCAN": {"optical_permittivity": 4.46, "static_permittivity": 6.93, "mean_longitudinal_optical_phonon_meV": 161}, "masses_of_one_band_and_valley_in_HSE06": {"electron": {"density_of_states": 0.41, "harmonic_mean": 0.37}, "hole": {"density_of_states": 1.0, "harmonic_mean": 0.49}}}, "notes_on_the_results": {"notes_with_values_in_HSE06_unless_they_name_another_method": ["In the search for starts B_N(+1) had another spin within 0.1 eV, so its spin is undecided.", "At the other charge's structure B_N(+1) has a lower electronic state than the one whose values are given: by 0.16 eV in HISS (net spin 3 μB).", "In the search for starts B_N(0) had another spin within 0.1 eV, so its spin is undecided.", "In r²SCAN the search's lowest B_N(0) had a net spin of 0 μB, but that method's values here are at HSE06's spin.", "In HSE06, DD-r²SCAN and HISS B_N(+1) changes its electronic state on the way to the valence band, probably as its remaining electron hops to the carrier's atom. Its curve is extended from before that change."]}, "run_times": ["HSE06 relaxation and search for lower electronic states in our DFT code, 3 runs (216 atoms): 19 to 36 s each on one H100.", "HSE06 in our DFT code: both charges' relaxations, the points of both curves, and the searches for lower electronic states (216 atoms): 158 s on one H100.", "HSE06 relaxation of the perfect supercell, and band edges in the primitive cell, in our DFT code (216 atoms): 10 s on one H100.", "HSE06 electron–phonon couplings with the band edges in our DFT code (216 atoms): 58 s on one H100.", "DD-r²SCAN in our DFT code: both charges' relaxations, the points of both curves, and the searches for lower electronic states (216 atoms): 240 s on one H100.", "DD-r²SCAN relaxation of the perfect supercell, and band edges in the primitive cell, in our DFT code (216 atoms): 12 s on one H100.", "HISS in our DFT code: both charges' relaxations, the points of both curves, and the searches for lower electronic states (216 atoms): 217 s on one H100.", "HISS relaxation of the perfect supercell, and band edges in the primitive cell, in our DFT code (216 atoms): 22 s on one H100.", "r²SCAN in our DFT code: both charges' relaxations, the points of both curves, and the searches for lower electronic states (216 atoms): 645 s on 32 vCPUs (AMD EPYC 9755).", "r²SCAN relaxation of the perfect supercell, and band edges in the primitive cell, in our DFT code (216 atoms): 12 s on 32 vCPUs (AMD EPYC 9755)."]}